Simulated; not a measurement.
{"title": "HBr turning OH into H₂O, on bare RuO₂(110) (after 1 HBr)", "sort": "an anion's removal by an acid", "process": "chemical etching, by neutral molecules or atoms in a vacuum, with no ions, light or solvent", "equation": "*Ru + *OH + HBr(g) → *Ru–Br + H₂O(g)", "notation": "A star marks an atom that is bound to the rest of the solid, a dot a dangling bond, and (g) one molecule or atom in the gas. A cation is written with every halogen that touches it, shared ones included, and without its other anions, so that isn't its valence.", "surface": "bare RuO₂(110). The surface had already been through *Ru + *O + HBr(g) → *Ru–Br + *O–H. Each earlier step gave the lowest such product that a search found, whatever its barrier.", "molecules": ["HBr, hydrogen bromide"], "series": [{"series": "A molecule parts over two of the surface's atoms (the etchant: HBr; the proton's relay: none; the earlier steps: 1 × HBr on one anion; the atoms to which its halves are drawn: a cation and OH)", "what_changes": "the surface and its site", "here": "bare RuO₂(110); Ru and OH"}, {"series": "A molecule parts over two of the surface's atoms (the etchant: HX; the proton's relay: none; the surface: bare RuO₂(110); the earlier steps: 1 × HX on one O; the atoms to which its halves are drawn: Ru and OH)", "what_changes": "the halogen X", "here": "Br"}], "method": {"slab": "The slab was cut from the bulk crystal, with 3 trilayers. The lowest is held at the bulk's places. For this record DFT relaxed all but the 36 held atoms of the slab's 110 (Ru₃₆HO₇₂Br), in a periodic cell of 11.25 by 11.25 Å at 112° (1.18 nm²) that is 25 Å high.", "dft": "Plane-wave PAW DFT, with a cutoff of 540 eV (around which the plane waves fade out), a 3×3 mesh of k-points centred on Γ, Gaussian smearing of 0.2 eV and a dipole correction. Each gas is one molecule in a box, at the same cutoff. Structures were converged on r²SCAN+rVV10's own forces, to 0.03 eV/Å unless a doubt says otherwise, by our optimiser, in which a learned potential only chooses the next point. Each energy is then a single point with a search for lower electronic states, magnetic ones included. That search keeps the metal's magnetic order.", "search": "Paths were searched with the potential PET-MAD (PET-MAD-S 1.6, learned from r²SCAN without spin), with D3(BJ) added. From 3 choices of reacting atoms it relaxed 80 poses with the bonds half made, tried to climb from 3 of them to saddles, and drove the bonds from 10 other starts, and found 4 paths, repeats included. The choices were of these sorts: over two bonded atoms; over two atoms that aren't bonded. One of the lowest paths was then tried in DFT. A lower path, or another reaction altogether, may exist. Any barrier between the gas and the path's start wasn't searched for in DFT. Beside those counts, a second search from 23 new starts, with another learned potential, offered DFT no further path.", "zero_point_terms": "They are harmonic, from the vibrations of 19 atoms at and around the reacting bonds, with all the others held."}, "known_errors": ["This sort of step hasn't been checked against measurements. Where 17 saddles from the same search were set against experiments, mostly for small molecules on silicon and metals, r²SCAN+rVV10's energy from the gas was off by 0.38 eV on average (70% of their mean size), and too low in 16. In a related check of 14 measured bonds of H, O, Cl and I atoms to metals, r²SCAN+rVV10 overbound by a mean 12% (28% in the four with a halogen), where RPBE erred by 5%.", "In a random 44 steps with a whole barrier, a harder search from another seed moved that by a mean 0.04 eV (3%), and lowered no highest saddle by over 0.05 eV, but in two it found only a barrier 0.3 or 0.5 eV (5 or 48%) higher. Of eight with a partial or stray path, it lowered one by 1.05 eV (75% of those barriers' mean). Of 11 with no barrier, it gave a saddle in one. ", "Energies are electronic ones, extrapolated to no smearing, with no zero-point, thermal or entropy terms and no spin–orbit coupling. They hold for this slab and coverage, and the slab's size wasn't varied for this case.", "A surface that earlier steps prepared may not be in its lowest form. "], "reacting_bonds": {"mechanism_searched": "The molecule's Br goes to Ru. Its H goes to OH, which leaves as H₂O.", "site_and_mechanism": "over two atoms that aren't bonded", "bonds_to_form": ["Ru79–Br111", "O103–H112"], "bonds_to_break": ["Br111–H112"], "bonds_free_to_break_or_stay": ["O103–Ru85", "O103–Ru87"]}, "outcome": "No barrier was found along this path. DFT followed it downhill to the reacted state. It starts 0.24 eV below the reactants apart, with the gas's nearest atom 2.5 Å from one of the surface's. The step's largest rise is from the path's end to the products apart.", "values": [{"quantity": "barrier from the path's start to its end", "definition": "No saddle was found, in r²SCAN+rVV10. The other methods didn't test that.", "eV": {"r²SCAN+rVV10": 0.0}}, {"quantity": "largest rise", "definition": "Each method's own largest rise from one state to a later one, between the reactants and the products, among the states that it calculated. In r²SCAN+rVV10 it's from the path's end to the products apart. In r²SCAN+rVV10 its surface after the step lies 1.03 eV above the lowest product found, so a better way to the gas may need up to that much less.", "eV": {"r²SCAN+rVV10": 2.42, "rev-vdW-DF2": 2.15, "RPBE": 1.38}, "agreement": "The slab's 2 methods with dispersion span 0.27 eV, or 11% of r²SCAN+rVV10's value.", "zero_point_term_to_add_eV": {"r²SCAN+rVV10": -0.12}}, {"quantity": "reaction energy", "definition": "The energy of the products apart less that of the reactants apart. It's negative where the step releases energy. The surface after was relaxed from this path's end, and may not be in its lowest form.", "eV": {"r²SCAN+rVV10": 0.7, "rev-vdW-DF2": 0.53, "RPBE": 0.39}, "zero_point_term_to_add_eV": {"r²SCAN+rVV10": 0.04}}, {"quantity": "reaction energy to the lowest product found", "definition": "The same equation's energy, to the lowest product found, which another step's search on this surface had reached, and DFT relaxed again here. No path to that product was calculated. This case's series take this value. Its route or site: over two bonded atoms. In it Ru85 is bonded to O97, O104, O91, O73, O74 and Br111; Ru87 is bonded to O104, O105, O99, O93, O75 and O73; Br111 is bonded to Ru86 and Ru85. The lowest product also has Ru87–O104 formed, and Ru86–O104 parted, which its energy includes.", "eV": {"r²SCAN+rVV10": -0.33, "rev-vdW-DF2": -0.48, "RPBE": -0.41}}, {"quantity": "reaction energy before anything leaves", "definition": "The energy of the path's end less that of the reactants apart.", "eV": {"r²SCAN+rVV10": -1.72, "rev-vdW-DF2": -1.62, "RPBE": -0.99}, "zero_point_term_to_add_eV": {"r²SCAN+rVV10": 0.16}}, {"quantity": "desorption energy of what leaves", "definition": "The energy of the products apart less that of the path's end. It includes the surface's relaxation afterwards, and no barrier to it was searched for. In r²SCAN+rVV10 its surface after the step lies 1.03 eV above the lowest product found, so a better way to the gas may need up to that much less.", "eV": {"r²SCAN+rVV10": 2.42, "rev-vdW-DF2": 2.15, "RPBE": 1.38}, "zero_point_term_to_add_eV": {"r²SCAN+rVV10": -0.12}}], "notes": ["In rev-vdW-DF2 the atoms' moments differ much from r²SCAN+rVV10's in the surface before the step, the path's end and the surface after the step.", "In RPBE the atoms' moments differ much from r²SCAN+rVV10's in the surface before the step, the path's end and the surface after the step."], "states": {"about": "All of these are r²SCAN+rVV10's, unless a key names another method. An atom's number is its place in the cell, and a bonded neighbour is any atom within about 1.3 times the sum of the covalent radii, which at a saddle can be a mere contact. Energies count from the surface before the step, with any arriving gas far away. Stiff vibrations are the harmonic ones above 1300 cm⁻¹, of the atoms around the reacting bonds alone. Atoms' moments are Hirshfeld's. Where a molecule has no bound empty level, its LUMO is a state of its box. A d band's centre is taken from 10 eV below the Fermi level to 5 eV above. The dipole is the whole cell's, and is positive where its positive end is on top.", "in_order": [{"state": "the surface before the step", "is": "a minimum", "lengths_Å": {"O103–Ru85": 2.05, "O103–Ru87": 2.05}, "stiff_vibrations_per_cm": [3504], "bonded_neighbours_Å": {"Ru79": "O67 1.85, O100 1.97, O101 1.97, O91 1.98, O93 1.98", "Ru85": "O97 1.92, O91 1.94, O104 1.94, O74 1.99, O73 2.02, O103 2.05", "Ru87": "O99 1.92, O93 1.94, O105 1.95, O75 1.99, O73 2.02, O103 2.05", "O103": "H110 0.98, Ru85 2.05, Ru87 2.05"}, "bader_charges_e": {"Ru79": 1.74, "Ru85": 1.9, "Ru87": 1.9, "O103": -1.09}, "moments_muB": {"cell": 9.33, "Ru79": -0.92, "Ru85": 1.13, "Ru87": 1.13, "O103": 0.07}, "work_function_eV": 5.98, "d_band_centres_from_the_fermi_level_eV": {"Ru79": -1.43, "Ru85": -1.25, "Ru87": -1.25}, "cell's_moment_by_method_muB": {"r²SCAN+rVV10": 9.3, "rev-vdW-DF2": 5.5, "RPBE": 6.8}, "dipole_e_Å": -0.12}, {"state": "the arriving gas", "is": "a molecule of HBr", "lengths_Å": {"Br111–H112": 1.42}, "stiff_vibrations_per_cm": [2637], "bonded_neighbours_Å": {"Br111": "H112 1.42", "H112": "Br111 1.42"}, "bader_charges_e": {"Br111": -0.13, "H112": 0.13}, "homo_lumo_gap_eV": {"r²SCAN+rVV10": 6.8}}, {"state": "the path's start", "is": "no minimum, but the point from which DFT's free relaxation began, as the potential's search placed it", "energy_eV": -0.24, "lengths_Å": {"Ru79–Br111": 4.21, "O103–H112": 2.63, "Br111–H112": 1.42, "O103–Ru85": 2.05, "O103–Ru87": 2.05}}, {"state": "the path's end", "is": "a minimum", "energy_eV": -1.72, "lengths_Å": {"Ru79–Br111": 2.5, "O103–H112": 1.01, "Br111–H112": 2.16, "O103–Ru85": 2.2, "O103–Ru87": 2.2}, "stiff_vibrations_per_cm": [1520, 2910, 2924], "bonded_neighbours_Å": {"Ru79": "O67 1.95, O101 1.97, O100 1.98, O91 2.00, O93 2.00, Br111 2.50", "Ru85": "O91 1.92, O97 1.92, O74 1.94, O104 1.95, O73 2.03, O103 2.20", "Ru87": "O93 1.92, O99 1.92, O75 1.94, O105 1.95, O73 2.03, O103 2.20", "O103": "H112 1.01, H110 1.01, Ru87 2.20, Ru85 2.20", "Br111": "Ru79 2.50", "H112": "O103 1.01"}, "bader_charges_e": {"Ru79": 1.73, "Ru85": 1.83, "Ru87": 1.83, "O103": -1.2, "Br111": -0.47, "H112": 0.62}, "moments_muB": {"cell": 9.35, "Ru79": -1.0, "Ru85": 0.98, "Ru87": 0.98, "O103": 0.0, "Br111": -0.05, "H112": 0.0}, "work_function_eV": 6.1, "dipole_e_Å": -0.2}, {"state": "the surface after the step", "is": "a minimum", "lengths_Å": {"Ru79–Br111": 2.43}, "bonded_neighbours_Å": {"Ru79": "O67 1.97, O100 1.98, O101 1.98, O91 2.00, O93 2.00, Br111 2.43", "Ru85": "O91 1.91, O97 1.91, O74 1.95, O104 1.95, O73 2.03", "Ru87": "O93 1.91, O99 1.91, O75 1.95, O105 1.95, O73 2.03", "Br111": "Ru79 2.43"}, "bader_charges_e": {"Ru79": 1.73, "Ru85": 1.73, "Ru87": 1.73, "Br111": -0.39}, "moments_muB": {"cell": 9.67, "Ru79": -1.05, "Ru85": 1.09, "Ru87": 1.09, "Br111": -0.13}, "work_function_eV": 6.37, "cell's_moment_by_method_muB": {"r²SCAN+rVV10": 9.7, "rev-vdW-DF2": 6.2, "RPBE": 7.2}, "dipole_e_Å": -0.37}, {"state": "the leaving gas", "is": "a molecule of H₂O", "lengths_Å": {"O103–H112": 0.96}, "stiff_vibrations_per_cm": [1642, 3810, 3911], "bonded_neighbours_Å": {"O103": "H112 0.96, H110 0.96", "H112": "O103 0.96"}, "bader_charges_e": {"O103": -1.13, "H112": 0.57}, "homo_lumo_gap_eV": {"r²SCAN+rVV10": 7.22}}]}, "structures": {"about": "Positions in Å of the reacting groups and the atoms that hold them, with the vacuum along +z. The minima and saddles are r²SCAN+rVV10's. The slab is periodic in its plane, so two bonded atoms may be printed a cell apart.", "the path's start": "O67 7.89 6.11 11.58; O73 9.66 8.71 12.35; O74 12.26 6.97 12.34; O75 7.07 10.49 12.34; Ru79 7.90 6.12 13.44; Ru85 10.99 7.84 13.60; Ru87 8.35 9.63 13.60; O91 9.87 6.26 13.61; O93 7.30 8.00 13.61; O97 12.05 9.44 13.54; O99 9.45 11.21 13.54; O100 5.94 5.99 13.63; O101 8.51 4.26 13.63; O103 9.69 8.76 14.89; O104 12.28 6.96 14.75; O105 7.06 10.50 14.75; H110 10.13 9.42 15.47; Br111 8.47 6.77 17.56; H112 9.28 7.92 17.34", "the path's end": "O67 7.88 6.09 11.61; O73 9.66 8.71 12.36; O74 12.27 6.94 12.33; O75 7.05 10.48 12.33; Ru79 7.89 6.11 13.55; Ru85 11.02 7.79 13.56; Ru87 8.30 9.63 13.56; O91 9.89 6.24 13.55; O93 7.28 8.01 13.55; O97 12.04 9.42 13.55; O99 9.43 11.18 13.55; O100 5.92 5.98 13.61; O101 8.50 4.23 13.61; O103 9.66 8.71 15.02; O104 12.30 6.92 14.75; O105 7.02 10.50 14.75; H110 10.13 9.40 15.59; Br111 8.01 6.28 16.05; H112 9.19 8.02 15.59"}, "notes_on_the_results": {"doubts": ["This slab's lowest state is magnetic in r²SCAN+rVV10, and more weakly so in RPBE, which wasn't checked against a measurement."]}, "run_times": ["search for the lowest product with the learned potential PET-MAD and D3(BJ) (110 atoms): 277 s on 16 vCPUs (AMD EPYC).", "r²SCAN+rVV10 relaxation, with the learned potential PET-MAD choosing the steps, 5 runs (108 to 110 atoms): 455 to 2,230 s each on 32 vCPUs (AMD EPYC, Intel Xeon).", "r²SCAN+rVV10 single point, with a search for lower electronic states, 7 runs (108 to 112 atoms): 410 to 1,013 s each on 32 vCPUs (AMD EPYC, Intel Xeon).", "r²SCAN+rVV10 relaxation of a molecule in the DFT code, with the learned potential PET-MAD choosing the steps, 2 runs (2 to 3 atoms): 13 to 17 s each on 8 vCPUs (AMD EPYC).", "r²SCAN+rVV10 single point of a molecule in the DFT code, with a search for lower electronic states, 2 runs (2 to 3 atoms): 16 to 18 s each on 8 vCPUs (AMD EPYC).", "relaxations with the learned potential PET-MAD and D3(BJ) (110 atoms): 283 s on 8 vCPUs (AMD EPYC).", "search for the step's paths with the learned potential PET-MAD and D3(BJ) (112 atoms): 2,163 s on 16 vCPUs (AMD EPYC).", "starts for a second search with the learned potential PET-MAD and D3(BJ) (112 atoms): 184 s on 8 vCPUs (Intel Xeon).", "searches for saddles and their ends with a learned potential, and not DFT (112 atoms): 42 s on one shared H100.", "r²SCAN+rVV10 search for saddles and their ends in the DFT code, with the learned potential PET-MAD choosing the steps (112 atoms): 1,273 s on 32 vCPUs (AMD EPYC).", "rev-vdW-DF2 single point, with a search for lower electronic states, 2 runs (109 to 110 atoms): 489 to 678 s each on 32 vCPUs (AMD EPYC, Intel Xeon).", "RPBE single point, with a search for lower electronic states, 2 runs (109 to 110 atoms): 232 to 397 s each on 32 vCPUs (AMD EPYC, Intel Xeon).", "rev-vdW-DF2 single point of a molecule in the DFT code, with a search for lower electronic states, 2 runs (2 to 3 atoms): 11 to 17 s each on 8 vCPUs (AMD EPYC, AMD EPYC 9755).", "RPBE single point of a molecule in the DFT code, with a search for lower electronic states, 2 runs (2 to 3 atoms): 6 to 11 s each on 8 vCPUs (AMD EPYC, Intel Xeon).", "rev-vdW-DF2 single points on 2 structures in the DFT code, with a search for lower electronic states (112 atoms): 952 s on 32 vCPUs (Intel Xeon).", "RPBE single points on 2 structures in the DFT code, with a search for lower electronic states (112 atoms): 1,104 s on 32 vCPUs (Intel Xeon).", "r²SCAN+rVV10 force constants by finite differences in the DFT code, 3 runs (109 to 112 atoms): 3,924 to 8,636 s each on 32 vCPUs (AMD EPYC, Intel Xeon).", "r²SCAN+rVV10 force constants by finite differences in the DFT code, 2 runs (2 to 3 atoms): 20 to 83 s each on 8 vCPUs (AMD EPYC, Intel Xeon)."]}